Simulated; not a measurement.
{"formula": "Mg2NiO3", "space_group": "Immm", "property": "electronic permittivity and Born charges", "method": {"name": "HSE06 perturbation theory, with the ions held, on the structure from r²SCAN+U (U = 2.4 eV on Ni), in its magnetic order and averaged over that order's domains", "program": "dft", "known_error": "In our tests of HSE06 on 15 magnetic insulators, beside four in which it gave no value or didn't finish, the electronic permittivity was typically 6% from the measured one, and no crystal's mean error was much over 10%, except in two compounds of Eu, whose values were 20 and 51% too high."}, "notes": ["The indices and the reflectance, at normal incidence, hold well below the gap and above the vibrations, and the polarisability is by Clausius and Mossotti's relation. A single permittivity is a mean over directions, and the single index and the reflectance follow from the mean electronic permittivity. The principal indices are listed lowest first, and the birefringence is their spread.", "Tensors have x along a and y in the plane of a and b, and a Born tensor is that of the atom at its site's listed position, with a row for each direction of the field. An element's sites are numbered in the structure's order.", "The structure's stability wasn't tested in HSE06.", "The remaining notes are on the crystal's structure and ground state.", "In our tests on oxides of divalent Mn or Ni, the gap in r²SCAN with a U was mostly too narrow, by up to 1.8 eV.", "r²SCAN+U can choose the wrong magnetic order, or give one to a crystal that really has none."], "structure": {"cell": {"a": 2.972, "b": 4.201, "c": 8.881}, "sites": [["Mg", "4i", 0, 0, 0.3348], ["Ni", "2a", 0, 0, 0], ["O", "2d", 0.5, 0, 0.5], ["O", "4j", 0.5, 0, 0.1683]], "relaxed_in": "r²SCAN+U (U = 2.4 eV on Ni)", "starting_structure": "a calculated one from the Open Quantum Materials Database"}, "values": {"electronic_permittivity": 3.58, "refractive_index": 1.89, "principal_refractive_indices": [1.867, 1.881, 1.929], "birefringence": 0.062, "reflectance_below_the_gap": 0.095, "electronic_polarisability_Å3_per_formula_unit": 6.12, "electronic_permittivity_tensor": [[3.54, 0, 0], [0, 3.72, 0], [0, 0, 3.49]], "born_charges_e": [{"site": "Mg", "mean": 2.07, "tensor": [[2.03, 0, 0], [0, 2.03, 0], [0, 0, 2.15]]}, {"site": "Ni", "mean": 1.95, "tensor": [[2.02, 0, 0], [0, 2.02, 0], [0, 0, 1.8]]}, {"site": "O1", "mean": -2.01, "tensor": [[-1.75, 0, 0], [0, -2.52, 0], [0, 0, -1.76]]}, {"site": "O2", "mean": -2.04, "tensor": [[-2.17, 0, 0], [0, -1.78, 0], [0, 0, -2.17]]}]}, "ground_state": {"method": "r²SCAN+U", "program": "dft", "energy_above_hull_meV_per_atom": 3, "magnetic_order": "antiferromagnetic"}, "run_times": {"this_property": ["HSE06 single point (12 atoms, 25 k-points, spin-polarised): 21 s on 16 vCPUs (AMD EPYC).", "HSE06 DFPT permittivity and Born charges with their ground state, 2 runs (12 atoms, spin-polarised): 4.2 min (25 k-points) and 10 min (135 k-points) on 16 vCPUs (AMD EPYC).", "Together these used 4.0 vCPU-hours."]}}